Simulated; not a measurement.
{"formula": "C5H5N6NaO", "space_group": "P2_1/c", "property": "orbital make-up of the electronic states", "method": {"name": "r²SCAN+rVV10, with Löwdin's projections of the states", "program": "our DFT code", "known_error": "In our tests on 61 crystals, our DFT code and VASP agreed within 0.05 eV on a centre and 1 point on a share nine times in ten, but another choice of orbitals often changes a share by 10 to 60% of itself, and typically moves a centre by 0.1 eV, or by 0.3 for an early metal's d and 0.7 for a metal's p."}, "notes": ["Our DFT code projects the states on free atoms' orbitals, made orthogonal by Löwdin's method, and our own script averages over energy, so counts and shares are approximate.", "A shell's centre is the mean energy of the middle 80% of its filled states, over all its element's atoms, and its marks are the means around their 10% and 90% points. Its count includes its share of the bonds, so a formally empty shell has one too.", "Energies are from the valence-band top, and states are counted down to −12 eV. A shell may have gaps between its marks, so its centre is a mean and needn't be a level. Weight in a distant band can pull a mark far out, and the centre too.", "The shares of the highest filled and the lowest empty state are means over any states that are degenerate with them. Those within 0.3 eV can differ, since a flatter band nearby can outweigh that state.", "The rest of the states lies in shells that aren't named, such as most elements' outer s, or in no orbital, as between the atoms. Most metals' empty p shells aren't projected on, so their neighbours' counts and shares take in part of that weight.", "The remaining notes are on the crystal's structure and ground state.", "The gap in r²SCAN+rVV10 is typically 20 to 30% too narrow, by our tests."], "caution": "Some of these results are doubtful; see the notes after them.", "structure": {"cell": {"a": 6.19, "b": 9.56, "c": 12.525, "beta": 103.75}, "sites": [["Na", "4e", 0.0731, 0.0464, 0.3634], ["C", "4e", 0.2126, 0.6611, 0.59], ["C", "4e", 0.3968, 0.1585, 0.8794], ["C", "4e", 0.4065, 0.5836, 0.604], ["C", "4e", 0.4125, 0.6376, 0.1117], ["C", "4e", 0.4159, 0.015, 0.6183], ["O", "4e", 0.0527, 0.6109, 0.3226], ["N", "4e", 0.2134, 0.6997, 0.095], ["N", "4e", 0.2345, 0.0945, 0.6096], ["N", "4e", 0.3105, 0.2252, 0.6216], ["N", "4e", 0.392, 0.202, 0.3768], ["N", "4e", 0.4, 0.5933, 0.8653], ["N", "4e", 0.471, 0.7244, 0.8634], ["H", "4e", 0.0616, 0.1655, 0.1544], ["H", "4e", 0.052, 0.6097, 0.5754], ["H", "4e", 0.1896, 0.6656, 0.3409], ["H", "4e", 0.2386, 0.1045, 0.8674], ["H", "4e", 0.4044, 0.0295, 0.1025]], "relaxed_in": "r²SCAN+rVV10", "starting_structure": "a measured one from the Crystallography Open Database"}, "values": {"filled_shells": {"C 2p": {"electrons_per_atom": 2.6, "centre_eV": -5.12, "lower_mark_eV": -10.5, "upper_mark_eV": -1.0}, "O 2p": {"electrons_per_atom": 5.1, "centre_eV": -3.23, "lower_mark_eV": -7.0, "upper_mark_eV": -1.1}, "N 2p": {"electrons_per_atom": 3.5, "centre_eV": -3.4, "lower_mark_eV": -9.4, "upper_mark_eV": -0.5}, "H 1s": {"electrons_per_atom": 0.6, "centre_eV": -5.87, "lower_mark_eV": -9.7, "upper_mark_eV": -2.8}}, "shares_within_0.3_eV_of_the_valence_band_top_percent": {"N 2p": 61, "C 2p": 27, "H 1s": 3, "O 2p": 2, "the rest": 7}, "shares_within_0.3_eV_of_the_conduction_band_bottom_percent": {"C 2p": 57, "N 2p": 38, "the rest": 4}, "shares_of_the_highest_filled_state_percent": {"N 2p": 56, "C 2p": 38, "O 2p": 3, "H 1s": 1, "the rest": 2}, "shares_of_the_lowest_empty_state_percent": {"C 2p": 58, "N 2p": 37, "the rest": 4}}, "ground_state": {"method": "r²SCAN+rVV10", "program": "our DFT code", "energy_above_hull_meV_per_atom": 229, "magnetic_order": "none"}, "notes_on_the_results": {"notes": ["What a shell has below the lowest energy that is counted, as in the 2s bands of N, O and F, is left out, so its count can be short. That limit may run through a band here, so the marks and centres of C 2p may depend on it."]}, "run_times": {"this_property": ["Our DFT code, r²SCAN+rVV10 single point with density of states (72 atoms, 36 k-points, 270-point k-mesh for the density of states): 2.2 min on 16 vCPUs (AMD EPYC)."]}}